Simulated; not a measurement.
{"formula": "Na2In2GeS6", "space_group": "Cc", "property": "relaxed structure and ground state", "method": {"name": "r²SCAN+rVV10", "program": "dft", "in_general": "The crystal is relaxed with density functional theory in a plane-wave PAW code, using r²SCAN+rVV10, with spin. That is r²SCAN, a meta-GGA functional, with the nonlocal rVV10 term for dispersion forces. DFT starts from a learned potential's guess (PET-MAD or PET-OMat) where that lies near the starting structure, and from the starting structure too where the guess goes far. A few collinear magnetic orders are tried wherever a moment survives, and the relaxation keeps the starting symmetry unless such an order lowers it. All this is at 0 K, for perfectly ordered crystals, without zero-point energy, spin–orbit coupling or a Hubbard U."}, "structure": {"cell": {"a": 12.164, "b": 7.771, "c": 12.294, "beta": 109.05}, "sites": [["Na", "4a", 0, 0.0754, 0], ["Na", "4a", 0.2203, 0.3023, 0.6684], ["In", "4a", 0.0396, 0.4184, 0.3131], ["In", "4a", 0.3543, 0.0649, 0.0073], ["Ge", "4a", 0.2927, 0.2241, 0.2538], ["S", "4a", 0.02, 0.2758, 0.4832], ["S", "4a", 0.2156, 0.0022, 0.8099], ["S", "4a", 0.2173, 0.2526, 0.0655], ["S", "4a", 0.251, 0.4558, 0.3399], ["S", "4a", 0.4169, 0.1965, 0.626], ["S", "4a", 0.4843, 0.2294, 0.3021]], "relaxed_in": "r²SCAN+rVV10", "starting_structure": "a measured one from the Crystallography Open Database", "before_relaxation": {"space_group": "Cc", "cell": {"a": 12.165, "b": 7.821, "c": 12.236, "beta": 108.66}, "sites": [["Na", "4a", 0, 0.0716, 0], ["Na", "4a", 0.2191, 0.316, 0.6571], ["In", "4a", 0.0347, 0.4207, 0.3075], ["In", "4a", 0.3517, 0.0651, 0.0025], ["Ge", "4a", 0.2895, 0.2224, 0.2519], ["S", "4a", 0.0154, 0.2778, 0.4767], ["S", "4a", 0.2127, 0.0024, 0.807], ["S", "4a", 0.2176, 0.2513, 0.0634], ["S", "4a", 0.2451, 0.4546, 0.3344], ["S", "4a", 0.4148, 0.1922, 0.6213], ["S", "4a", 0.4804, 0.2276, 0.3013]]}}, "values": {"volume_Å3_per_atom": 24.97, "density_g_per_cm3": 3.27, "formation_energy_eV_per_atom": -0.915, "cohesive_energy_eV_per_atom": 3.65, "band_gap_eV": 2.71, "least_direct_gap_eV": 2.71, "magnetic_order": "none"}, "measured": ["Measured at an unlisted temperature: a = 12.165 Å, b = 7.821 Å, c = 12.236 Å and β = 108.66° (Yohannan and Vidyasagar, Journal of Solid State Chemistry, 2016; COD 1561503). The relaxed volume is 0.4% smaller. In the measured cell, the relaxed fractional coordinates put every atom within 0.15 Å of its measured place."], "notes_on_the_results": {"notes": ["Relaxed Na₂In₂GeS₆: space group Cc, 22 atoms in the primitive cell, 24.97 Å³ per atom, 3.27 g/cm³", "Neighbours: Na1 has 5 S at 2.75 to 3.04 Å [distorted NaS₅ trigonal bipyramid]. Na2 has 4 S at 2.74 to 2.92 Å [NaS₄, with angles of 94 to 123°]. In1 and In2 have 4 S at 2.45 to 2.51 Å [InS₄ tetrahedron, angles 95 to 117°]. Ge has 4 S (3 at 2.21 and 1 at 2.23 Å) [GeS₄ tetrahedron, angles 104 to 117°]. S1 and S5 have 2 In at 2.45 to 2.47 Å (101 to 103° apart) and 2 Na at 2.74 to 2.75 Å. S2, S3 and S6 have 1 Ge at 2.21 Å, 1 In at 2.49 to 2.51 Å (Ge–S–In 99 to 104°) and 1 Na at 2.82 to 2.92 Å. S4 has 1 Ge at 2.23 Å, 1 In at 2.50 Å and 2 Na at 2.76 and 3.04 Å. The shortest In–Ge distance is 3.57 Å, Na–Ge 3.60 Å, In–In 3.78 Å and Na–In 3.91 Å.", "DFT ends in this structure both from the starting structure and from a learned potential's guess.", "Formation energy: −0.915 eV per atom, from bcc Na (space group Im-3m), fcc In (space group Fm-3m), Ge (space group Fd-3m) and orthorhombic S₈ (space group Fddd).", "Magnetism: no moments survive from a start with parallel spins.", "Band gap (r²SCAN+rVV10): 2.71 eV, direct, at Γ."]}, "run_times": {"this_calculation": ["The learned potential PET-MAD, first guess at the structure, which DFT may not use (22 atoms): 15 s on 4 vCPUs (AMD EPYC).", "r²SCAN+rVV10 single point (22 atoms, 24 k-points, spin-polarised): 14 s on 16 vCPUs (Intel Xeon).", "r²SCAN+rVV10 single point, 2 runs (22 atoms): 50 s (24 k-points, spin-polarised) and 53 s (75 k-points) on 4 vCPUs.", "r²SCAN+rVV10 relaxation (22 atoms, 24 k-points, 7 steps): 5 s on one H100 GPU.", "r²SCAN+rVV10 relaxation (22 atoms, 15 k-points, 5 steps): 10 s on 16 vCPUs (AMD EPYC).", "r²SCAN+rVV10 single point with band energies (22 atoms, 24 k-points, bands at 54 k-points): 4 s on one H100 GPU.", "r²SCAN+rVV10 single point with band energies (22 atoms, 24 k-points, bands at 5 k-points): 15 s on 4 vCPUs (AMD EPYC 9R45).", "Together these used 15 vCPU-minutes and 8 s of an H100."]}}